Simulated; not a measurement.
{"formula": "Bi8Te9", "space_group": "R-3m", "property": "Raman spectrum", "method": {"name": "harmonic modes at Γ, from force constants by displacements in r²SCAN+rVV10", "program": "The DFT code, with our own scripts for the modes and their symmetries", "known_error": "In our tests on 8 metals, half of 23 measured Raman lines were met within 2.1%, but three were 13 to 15% off."}, "notes": ["Only a few kinds of bond are examined in naming a mode's motion, so it may also stretch others.", "The lines' areas aren't calculated.", "The k-points can move a metal's low modes far: in our tests a denser mesh raised one by half in one metal, and made a large imaginary one real in another.", "The vibrations are calculated without spin–orbit coupling, which can shift them with such heavy atoms."], "caution": "Some of these results are doubtful; see the notes after them.", "structure": {"cell": {"a": 4.414, "c": 105.661}, "sites": [["Bi", "6c", 0, 0, 0.1176], ["Bi", "6c", 0, 0, 0.1745], ["Bi", "6c", 0, 0, 0.3526], ["Bi", "6c", 0, 0, 0.4126], ["Te", "3a", 0, 0, 0], ["Te", "6c", 0, 0, 0.0632], ["Te", "6c", 0, 0, 0.2348], ["Te", "6c", 0, 0, 0.298], ["Te", "6c", 0, 0, 0.4672]], "relaxed_in": "r²SCAN+rVV10", "starting_structure": "a calculated one from the Materials Project"}, "values": {"lines_allowed_by_symmetry": 16, "strongest_line_cm-1": null, "strongest_line_percent_of_area": null, "strongest_line_efficiency_1e-9_per_cm_per_sr": null, "total_efficiency_1e-9_per_cm_per_sr": null, "lines": [{"frequency_cm-1": 13, "symmetry": "Eg", "kinetic_energy_and_motion": "Bi 60%, Te 40%"}, {"frequency_cm-1": 18, "symmetry": "A1g", "kinetic_energy_and_motion": "Bi 53%, Te 47%"}, {"frequency_cm-1": 37, "symmetry": "Eg", "kinetic_energy_and_motion": "Bi 70%, Te 30%"}, {"frequency_cm-1": 38, "symmetry": "Eg", "kinetic_energy_and_motion": "Bi 72%, Te 28%"}, {"frequency_cm-1": 56, "symmetry": "A1g", "kinetic_energy_and_motion": "Bi 53%, Te 47%"}, {"frequency_cm-1": 60, "symmetry": "A1g", "kinetic_energy_and_motion": "Bi 54%, Te 46%"}, {"frequency_cm-1": 75, "symmetry": "Eg", "kinetic_energy_and_motion": "Te 67%, Bi 33%; stretches Bi–Te"}, {"frequency_cm-1": 102, "symmetry": "Eg", "kinetic_energy_and_motion": "Te 89%; stretches Bi–Te"}, {"frequency_cm-1": 104, "symmetry": "Eg", "kinetic_energy_and_motion": "Te 70%, Bi 30%; stretches Bi–Te"}, {"frequency_cm-1": 108, "symmetry": "Eg", "kinetic_energy_and_motion": "Te 73%, Bi 27%; stretches Bi–Te"}, {"frequency_cm-1": 113, "symmetry": "Eg", "kinetic_energy_and_motion": "Bi 97%; stretches Bi–Bi"}, {"frequency_cm-1": 116, "symmetry": "A1g", "kinetic_energy_and_motion": "Te 100%; stretches Bi–Te"}, {"frequency_cm-1": 131, "symmetry": "A1g", "kinetic_energy_and_motion": "Bi 97%"}, {"frequency_cm-1": 140, "symmetry": "A1g", "kinetic_energy_and_motion": "Te 51%, Bi 49%; stretches Bi–Te"}, {"frequency_cm-1": 143, "symmetry": "A1g", "kinetic_energy_and_motion": "Te 53%, Bi 47%; stretches Bi–Te"}, {"frequency_cm-1": 144, "symmetry": "A1g", "kinetic_energy_and_motion": "Te 53%, Bi 47%; stretches Bi–Te"}], "optical_modes_by_where_symmetry_allows_them": {"Raman": "8A1g + 8Eg", "infrared": "8A2u + 8Eu"}}, "ground_state": {"method": "r²SCAN+rVV10", "program": "dft", "energy_above_hull_meV_per_atom": 1, "magnetic_order": "none"}, "notes_on_the_results": {"notes": ["In r²SCAN+rVV10 the crystal has no gap, so any laser would be in resonance.", "The lowest frequency is too near zero to tell whether the crystal would distort, since for such a vibration a real one under 20 cm⁻¹ can't be told from an imaginary one.", "A separate calculation of its harmonic spectrum, by frozen waves, found no imaginary mode at its own wavevectors.", "The remaining notes are on the crystal's structure and ground state.", "The ground state's bands, in r²SCAN+rVV10, touch or overlap only slightly, and that functional can close a real gap.", "Spin–orbit coupling takes the ground state's density of states at the Fermi level from 0.01 to 0.07 per eV per atom."]}, "run_times": {"this_property": ["r²SCAN+rVV10 finite-difference Γ-point phonons with their ground state (17 atoms, 169 k-points): 41 min on 16 vCPUs (AMD EPYC)."]}}